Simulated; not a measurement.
{"formula": "TlHF2", "space_group": "I4/mcm", "property": "band gap", "method": {"name": "HSE06, without phonons or spin–orbit coupling, but for the values that name the coupling", "program": "dft", "known_error": "In our tests on ten halides of Tl or Pb, HSE06 without spin–orbit coupling missed the measured gap by 0.3 eV on average, either way."}, "notes": ["The change that spin–orbit coupling makes to the gap is from HSE06 made self-consistent with it.", "In our tests on five halides of Tl or Pb, HSE06's gap with the coupling was 0.4 to 1.0 eV narrower than the measured one.", "Coordinates of k are in the reciprocal axes of the conventional cell."], "values": {"band_gap_eV": 4.61, "gap_type": "indirect", "valence_top_at": "zone-boundary point k = (0, 0, 1)", "conduction_bottom_at": "zone-boundary point k = (0.5, 0.5, 0)", "least_direct_gap_eV": 4.69, "least_direct_gap_at": "zone-boundary point k = (0, 0, 1)", "band_gap_with_spin_orbit_eV": 4.45, "gap_type_with_spin_orbit": "indirect, but nearly direct", "least_direct_gap_with_spin_orbit_eV": 4.47}, "structure": {"cell": {"a": 5.827, "c": 7.2}, "sites": [["Tl", "4a", 0, 0, 0.25], ["H", "4d", 0, 0.5, 0], ["F", "8h", 0.1382, 0.6382, 0]], "relaxed_in": "r²SCAN", "starting_structure": "a calculated one, made by putting other elements into a structure from the Materials Project or the Crystallography Open Database and relaxing it with the learned potential PET-OMat"}, "ground_state": {"method": "r²SCAN", "program": "dft", "energy_above_hull_meV_per_atom": 0, "band_gap_eV": 3.84, "band_gap_with_spin_orbit_eV": 3.67, "magnetic_order": "none"}, "run_times": {"this_property": ["HSE06 single point with band energies, 2 runs (8 atoms, bands at 2 k-points): 7 s (3×3×3 k-mesh) and 8 s (75 k-points) on 16 vCPUs.", "HSE06+SOC single point with band energies (8 atoms, 3×3×3 k-mesh, bands at 2 k-points): 17 s on 16 vCPUs (AMD EPYC).", "Together these used 8.5 vCPU-minutes."]}}